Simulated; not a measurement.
{"formula": "As2P", "space_group": "C2/m", "property": "Seebeck coefficient against doping and temperature", "of": {"carriers": "electrons"}, "method": {"name": "Boltzmann equation at a constant relaxation time, on r²SCAN's bands with spin–orbit coupling and without rVV10", "program": "The DFT code and BoltzTraP2 26.3.1", "known_error": "In our only tests with gaps over 1 eV in r²SCAN, on three oxides and TiCoSb, whose gaps reach 2.2 eV, it fell short of all 14 measured coefficients, typically by a third."}, "notes": ["BoltzTraP2 interpolated the bands from 587 k-points that symmetry leaves distinct, and misses further points near the edges by about 1 meV.", "Each mass is that of one parabolic band with as many electrons and the same conductivity or Seebeck coefficient. Those are of the electrons alone, and count the undoped crystal's own among them.", "The values without an axis are for grains of all orientations side by side. In so low a symmetry the axes are the conductivity's principal ones, which are found anew at each doping and temperature.", "While one sign of carrier conducts, the coefficient depends on how the relaxation time changes with energy, and not on its length. The second set of values has scattering in proportion to the density of states, which in doped crystals missed measurements by more, nearly always falling short, and sometimes had the wrong sign.", "The highest power factor is sought among the dopings of 10¹⁷ to 10²¹ per cm³ that give the coefficient the carriers' own sign, and leave the Fermi level within 0.5 eV of the gap.", "Doping only moves the Fermi level in the static crystal's bands, which is crude at 10²¹ per cm³. Phonon drag and polarons are left out, and whether the crystal can be so doped or so heated isn't calculated.", "The remaining notes are on the crystal's structure and ground state.", "The gap in r²SCAN+rVV10 is typically 20 to 30% too narrow, by our tests."], "caution": "Some of these results are doubtful; see the notes after them.", "values": {"net_doping_per_cm3": [1e+18, 1e+19, 1e+20, 1e+21], "seebeck_coefficient_microvolt_per_K": {"300 K": [-497, -308, -145, -40], "600 K": [-611, -414, -226, -81], "900 K": [-656, -474, -281, -117]}, "seebeck_coefficient_with_scattering_by_density_of_states_microvolt_per_K": {"300 K": [-342, -168, -83, -7], "600 K": [-502, -309, -147, -27], "900 K": [-570, -383, -199, -53]}, "seebeck_coefficient_by_axis_microvolt_per_K": {"best conducting": {"300 K": [-490, -302, -143, -38], "600 K": [-606, -409, -222, -80], "900 K": [-660, -471, -278, -119]}, "second": {"300 K": [-492, -304, -145, -42], "600 K": [-613, -416, -229, -84], "900 K": [-647, -477, -284, -121]}, "third": {"300 K": [-519, -326, -150, -41], "600 K": [-618, -420, -229, -78], "900 K": [-663, -474, -280, -109]}}, "conductivity_over_relaxation_time_1e18_per_ohm_m_s": {"300 K": [0.086, 0.84, 7.8, 61], "600 K": [0.075, 0.75, 7.2, 57], "900 K": [0.068, 0.66, 6.5, 54]}, "conductivity_over_relaxation_time_by_axis_1e18_per_ohm_m_s": {"best conducting": {"300 K": [0.12, 1.1, 10, 73], "600 K": [0.096, 0.96, 9.1, 70], "900 K": [0.085, 0.83, 8.1, 66]}, "second": {"300 K": [0.089, 0.86, 7.8, 64], "600 K": [0.076, 0.76, 7.3, 61], "900 K": [0.071, 0.68, 6.7, 57]}, "third": {"300 K": [0.054, 0.55, 5.5, 45], "600 K": [0.052, 0.52, 5.2, 42], "900 K": [0.048, 0.47, 4.6, 38]}}, "undoped_seebeck_coefficient_microvolt_per_K": {"600 K": -275, "900 K": -223}, "undoped_seebeck_coefficient_with_scattering_by_density_of_states_microvolt_per_K": {"600 K": -512, "900 K": -333}, "undoped_seebeck_coefficient_by_axis_microvolt_per_K": {"best conducting": {"600 K": 135, "900 K": 42}, "second": {"600 K": -647, "900 K": -443}, "third": {"600 K": -628, "900 K": -449}}, "undoped_conductivity_over_relaxation_time_1e18_per_ohm_m_s": {"600 K": 0.00016, "900 K": 0.013}, "undoped_conductivity_over_relaxation_time_by_axis_1e18_per_ohm_m_s": {"best conducting": {"600 K": 0.00023, "900 K": 0.018}, "second": {"600 K": 0.00016, "900 K": 0.013}, "third": {"600 K": 9.1e-05, "900 K": 0.0076}}, "undoped_carriers_of_each_sign_per_cm3": {"600 K": 1300000000000000.0, "900 K": 1.2e+17}, "fermi_level_above_the_conduction_band_bottom_eV": {"300 K": [-0.06, 0.0, 0.08, 0.28], "600 K": [-0.21, -0.09, 0.04, 0.26], "900 K": [-0.39, -0.21, -0.02, 0.24]}, "conductivity_mass_in_electron_masses": {"300 K": [0.33, 0.33, 0.36, 0.46], "600 K": [0.38, 0.38, 0.39, 0.49], "900 K": [0.42, 0.42, 0.43, 0.53]}, "seebeck_mass_in_electron_masses": {"300 K": [1.0, 1.1, 1.3, 1.3], "600 K": [1.2, 1.3, 1.3, 1.4], "900 K": [1.3, 1.3, 1.3, 1.5]}, "highest_power_factor_over_relaxation_time_1e10_W_per_m_K2_s": {"300 K": 17, "600 K": 44, "900 K": 76}, "doping_at_that_power_factor_per_cm3": {"300 K": 1e+20, "600 K": 3e+20, "900 K": 6e+20}, "seebeck_coefficient_at_that_power_factor_microvolt_per_K": {"300 K": -124, "600 K": -141, "900 K": -147}, "gap_of_these_bands_eV": 1.15}, "structure": {"cell": {"a": 13.554, "b": 3.495, "c": 7.327, "beta": 117.38}, "sites": [["As", "4i", 0.0669, 0, 0.4279], ["As", "4i", 0.3224, 0, 0.0627], ["P", "4i", 0.3149, 0, 0.3777]], "relaxed_in": "r²SCAN+rVV10", "starting_structure": "a calculated one from the Alexandria database"}, "ground_state": {"method": "r²SCAN+rVV10", "program": "dft", "energy_above_hull_meV_per_atom": 68, "magnetic_order": "none"}, "notes_on_the_results": {"notes": ["The undoped crystal's own electrons and holes change the coefficient by 10 μV/K or more up to 10¹⁸ per cm³ at 900 K, and the second set's often at heavier doping and lower temperature too. Those values hang on the gap, and on giving electrons and holes the same relaxation time. r²SCAN usually makes a gap too narrow. HSE06 gives these bands a gap of 1.47 eV.", "The bands have a gap of 1.15 eV, against a gap of 1.16 eV without spin–orbit coupling.", "Within 0.3 eV of their bottom, the conduction bands have minima at the zone-boundary point k = (1, 0, −0.5) (one valley), at a point near k = (0.51, 0.41, −0.48) (4 valleys, 0.03 eV higher) and at the zone-boundary point k = (0, 0, 0.5) (one valley, 0.07 eV higher). Here k is in the reciprocal axes of the conventional cell. Valleys with a barrier of under 15 meV between them count as one.", "The undoped values hang on the gap, and the coefficient above all on the assumption that electrons and holes have the same relaxation time. At 600 K they hold only for a perfect crystal, since a real one's defects can outnumber so few carriers. At 600 K the coefficient can be tens of μV/K off, since the sums count no state over 18 kT from the Fermi level. At 300 K the gap is too wide for the sums to give them.", "The remaining notes are on the crystal's structure and ground state.", "Another structure of this formula, one from Alexandria in space group Cm, lies 26 meV per atom below the crystal."]}, "run_times": {"this_property": ["r²SCAN single point, 2 runs (6 atoms): 5 s (64 k-points) and 9 s (240 k-points) on 4 vCPUs (AMD EPYC).", "r²SCAN single point with band energies, 4 runs (6 atoms, 64 k-points): from 6 s (bands at 11 k-points) to 10 s (bands at 113 k-points) on 4 vCPUs (AMD EPYC), summing to 30 s.", "r²SCAN+SOC single point with band energies, 3 runs (6 atoms, 64 k-points): from 19 s (bands at 69 k-points) to 32 s (bands at 294 k-points) on 16 vCPUs (Intel Xeon), summing to 80 s.", "BoltzTraP2, band interpolation and Boltzmann transport (6 atoms, 7 bands, 587 irreducible k-points): 10 s on 4 vCPUs (AMD EPYC).", "BoltzTraP2, band interpolation and search for valleys (6 atoms, 7 bands, 587 irreducible k-points): 7 s on 4 vCPUs (AMD EPYC).", "Together these used 25 vCPU-minutes."]}}